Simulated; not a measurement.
{"formula": "CaScPu2O8", "space_group": "Pmmn", "property": "band gap", "method": {"name": "HSE06, without phonons or spin–orbit coupling", "program": "dft", "known_error": "We have no test on such magnets, and in our tests on four magnetic dioxides of actinides HSE06 missed the measured gap by 0.3 eV on average."}, "notes": ["The least direct gap is taken within one spin.", "HSE06's band edges were sought on its k-mesh, at points where the ground state's bands lie at or near their edges, and where its own levels pointed to a narrower gap. So a place that symmetry doesn't fix is usually taken from those bands, and is only rough.", "Spin–orbit coupling, which is left out, splits a partly filled f shell, and may change this gap markedly.", "Coordinates of k are in the reciprocal axes of the conventional cell.", "The remaining notes are on the crystal's structure and ground state.", "A partly filled 5f shell has several states in r²SCAN, and a calculation can end in one that is up to 0.1 eV per atom above the lowest, with another gap and another ranking of the magnetic orders. An order of the 5f electrons can distort a crystal far more here than it really does: in our tests it strained a cubic one by 3.5%.", "r²SCAN puts the filled 5f levels of plutonium too high and the empty ones too low, so the real gap may be much wider than r²SCAN's, as it was by 1.5 to 2 eV in our tests of three dioxides.", "r²SCAN can choose the wrong magnetic order, or give one to a crystal that really has none."], "caution": "The crystal's structure or ground state is in some doubt; see the notes after the results.", "values": {"band_gap_eV": 2.64, "gap_type": "indirect, but nearly direct", "valence_top_at": "near k = (0.47, 0, 0)", "conduction_bottom_at": "zone-boundary point k = (0, 0, 0.5)", "least_direct_gap_eV": 2.66, "least_direct_gap_at": "near k = (0.47, 0, 0)", "band_gap_with_spin_orbit_eV": null}, "structure": {"origin_choice": 2, "cell": {"a": 6.826, "b": 7.02, "c": 6.946}, "sites": [["Ca", "2a", 0.25, 0.25, 0.0045], ["Sc", "2a", 0.25, 0.25, 0.4881], ["Pu", "2b", 0.25, 0.75, 0.2532], ["Pu", "2b", 0.25, 0.75, 0.7467], ["O", "4e", 0.25, 0.5561, 0.5209], ["O", "4e", 0.25, 0.5711, 0.9773], ["O", "4f", 0.0291, 0.25, 0.7367], ["O", "4f", 0.0561, 0.25, 0.2722]], "relaxed_in": "r²SCAN", "starting_structure": "a calculated one from the Alexandria database"}, "ground_state": {"method": "r²SCAN", "program": "dft", "energy_above_hull_meV_per_atom": 75, "band_gap_eV": 0.88, "band_gap_with_spin_orbit_eV": 0.54, "magnetic_order": "ferromagnetic", "kind_of_order_is_decided_in_this_method": false}, "notes_on_the_results": {"notes": ["Both edges belong to the majority spin.", "HSE06 with spin–orbit coupling isn't set up here for magnets. The change that the coupling makes in r²SCAN would leave a gap of 2.30 eV, but what it does to this partly filled shell there needn't hold in HSE06.", "The remaining notes are on the crystal's structure and ground state.", "The crystal's relaxation began in space group Cmmm with 12 atoms in the primitive cell, and didn't keep that symmetry.", "The ground state's moments on plutonium are the spins alone, without the orbital moments that spin–orbit coupling brings. The real moments on plutonium, and their order, may be quite different, or they may vanish.", "The magnetic order is undecided, since an order that lay near or below parallel spins in rougher runs has no final run on this structure."]}, "run_times": {"this_property": ["HSE06 single point with band energies, 2 runs (24 atoms, 3×3×3 k-mesh, bands at 9 k-points, spin-polarised): 7.5 to 14 min each on 16 vCPUs (Intel Xeon).", "PBEsol+U single point, 2 runs (24 atoms, 8 k-points, spin-polarised): 29 to 31 s each on 4 vCPUs (Intel Xeon).", "PBEsol+U search for the lowest filling of the orbitals (24 atoms, 8 k-points, spin-polarised, light settings): 5.9 min on 4 vCPUs (Intel Xeon).", "Together these used 6.2 vCPU-hours."]}}